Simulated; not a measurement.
{"title": "Selective deposition: binding and first reactions of MoO₂Cl₂ [dichlorodioxomolybdenum] on hydroxylated rutile SnO₂(110), with 4.7 terminal OH and 4.7 bridging OH per nm²", "notation": "A star marks what is bound to the surface.", "series": [{"series": "Selective deposition: MoO₂Cl₂ [dichlorodioxomolybdenum] on each surface", "what_changes": "the surface"}, {"series": "Selective deposition: each precursor on hydroxylated rutile SnO₂(110), with 4.7 terminal OH and 4.7 bridging OH per nm²", "what_changes": "the precursor"}], "method": {"slab": "The slab was cut from the bulk crystal, with 4 trilayers, of which the lowest 2 are held. Water was split on it, at places that were sought with the learned potential PET-MAD and ranked in r²SCAN+rVV10. Its back has the same ending, which is held too. For this record DFT relaxed all but the 90 held atoms of the slab's 180 (Sn₄₈H₂₄O₁₀₈), in a periodic cell of 11.71 by 11.71 Å at 70° (1.29 nm²) that is 32.5 Å high.", "dft": "Plane-wave PAW DFT, with a cutoff of 540 eV (around which the plane waves fade out), the Γ point alone, Gaussian smearing of 0.01 eV and a dipole correction. Each gas is one molecule in a box, at the same cutoff. Structures were converged on r²SCAN+rVV10's own forces, to 0.03 eV/Å unless a doubt says otherwise, by our optimiser, in which a learned potential only chooses the next point. Each energy is then a single point with a search for lower electronic states, magnetic ones included. The values in HSE06-D3(BJ), optB88-vdW, rev-vdW-DF2 and ωB97M-V are such single points on r²SCAN+rVV10's structures, and not those methods' own minima or saddles. ωB97M-V was run only where r²SCAN+rVV10 gives the slab a gap of over 1.2 eV in all the states concerned.", "search_for_poses": "Poses of the whole molecule were proposed by the learned potential PET-MAD-S 1.6.0 and another learned potential, from 208 starts and by brief heating. DFT relaxed 7 of the lowest. The bound state is the lowest that stayed whole, of those and of the reactions' own starts, and a lower one may exist.", "search_for_reactions": "The sorts of reaction were chosen by rule, from the molecule's groups and the face's sites. Each was searched with the potential PET-MAD (PET-MAD-S 1.6, learned from r²SCAN without spin), with D3(BJ) added, from many docked starts at a few sites of each kind and from the lowest poses, by climbing from half-made bonds and by driving them. A second search with a learned potential proposed further paths. DFT followed the likeliest paths of the likeliest sorts, going by their tops and by how firmly their products are held. A product is its own path's, and a lower one may lie at another site. A saddle has a negative curvature in DFT, and was followed down on both sides. No barrier was searched for between the gas, the bound state and a path's own start, unless its outcome or doubts say so. A lower path, or another reaction altogether, may exist.", "warnings": "The optimiser's points go through the program's interface for dynamics, which can warn of a trajectory's energy whenever the search jumps to an unrelated structure. A real change of electronic state at a given structure shows against its single point, and is then listed as a doubt.", "states": "All of these are r²SCAN+rVV10's, unless a key names another method. An atom's number is its place in the cell, and a bonded neighbour is any atom within about 1.3 times the sum of the covalent radii, which at a saddle can be a mere contact. Energies count from the surface before the step, with any arriving gas far away. An imaginary wavenumber is from DFT's curvature along a direction that the optimiser's model gave, so its size is a lower limit. A slab's gap and edges are those of the whole thin slab at its k-points, surface states and underside included, so they aren't the material's own. Where a molecule has no bound empty level, its LUMO is a state of its box. The dipole is the whole cell's, and is positive where its positive end is on top. Lists of vibrations hold the other atoms still, and so can give a smaller imaginary one. Positions are those of the molecule and the atoms that hold it, with the vacuum along +z."}, "known_errors": ["This method's transition states missed our check against measurements: r²SCAN+rVV10 put 18 of 19, mostly of small molecules on silicon and metals, lower against the gas than experiments do, and was off by 0.38 eV on average (76% of their mean size, or 3.7 decades in a rate at 250 °C), and rev-vdW-DF2 by 0.30 eV (59%). A second check judged r²SCAN+rVV10's mean errors by pass marks that we fixed beforehand. Its measurements are mostly of small molecules, and its desorptions mostly of weakly bound ones, near 200 K. The 55 free-energy barriers to desorption from metals were 22% off, mostly too high, which passes, but is no better than guessing one value for all (rev-vdW-DF2 was 30% off, mostly too low, and misses). Without Au and Ag r²SCAN+rVV10's error is 32%, which would miss. The 31 on bare oxides and graphite were 18% off, which passes (rev-vdW-DF2 was 29% off, and misses). The 20 prefactors of desorption were 1.5 decades off, mostly too high, which only just passes, but is no better than guessing one value for all. The 16 free-energy barriers to a first reaction on metals were 26% off, mostly too low, which misses (rev-vdW-DF2 was 26% off, mostly too low, and misses). The 14 free-energy barriers to a layer's decomposition on metals were 51% off, mostly too high, which misses, and is no better than guessing one value for all (rev-vdW-DF2 was 50% off, and misses). The worst was four times too high, in a perfect layer that left its fragments no free site, and 3 more layers gave no value. The 10 chances that a precursor reacts at a collision were 4.2 decades off, too high in 8, which misses, and is no better than guessing one value for all (rev-vdW-DF2 was 4.0 decades off, too high in 8, and misses). About half of those references are our estimates from the dose that saturates a face, whereas the calculation is for its best site. The 12 chances that H₂ or CH₄ reacts at a collision with a metal were 1.6 decades off, too high in 12, which passes (rev-vdW-DF2 was 1.0 decades off, too high in 10, and passes). The 43 full layers' densities were 27% off, which misses. On metals the outcome was right for 42 of 43 molecules that react on heating, and 18 of 27 that leave whole, which misses. Another 5 of its slowest cases hadn't ended. No rate was checked for a precursor of Mo, Ru or Hf, on a native oxide, or for any precursor on a layer.", "In r²SCAN+rVV10, 39 bound states moved by 0.02 eV on average (1% of the binding), and by 0.2 eV at most. The tops of 34 fastest reactions moved by 0.11 eV (11% of the barrier): four were lower by 0.1 to 0.5 eV, and three were higher, the worst by 0.8 and 1.2 eV. Once a slower reaction's top fell by 0.5 eV, which made it the fastest. Both searches share their potentials and their rules for sites, so they can miss the same path.", "Outside the rates, energies are electronic ones, extrapolated to no smearing, with no zero-point, thermal or entropy terms and no spin–orbit coupling. They hold for this slab and coverage, and the slab's size wasn't varied for this case.", "The face is one ideal slab, without steps, defects or impurities other than any that its description names, and it carries one such molecule in each cell.", "These are calculated steps on ideal slabs, and no forecast of whether or where a film grows, even where the methods agree. A rule that we built on such steps called 22 of 50 published cases of selective deposition rightly (44%), where always saying “no selectivity” gets 25."], "doubts": ["Binding on this face changes with the number of layers. On the bare slab, split water is bound about 0.1 eV (6%) more weakly than with five or six."], "binding": {"value": {"quantity": "adsorption energy, which is negative where it binds. With its sign turned it's the barrier to desorption, if none lies in the way of adsorption", "eV": {"r²SCAN+rVV10": -1.04, "HSE06-D3(BJ)": -1.14, "optB88-vdW": -0.87, "rev-vdW-DF2": -0.68, "ωB97M-V": -1.08}, "agreement": "The slab's 5 methods with dispersion agree on the sign, and span 0.46 eV, or 44% of r²SCAN+rVV10's value."}, "relaxed_poses_above_the_lowest_in_r²SCAN+rVV10_eV": "0.00 (it reacted), 0.19, 0.29, 0.32, 0.36, 0.60, 0.67. These are the relaxations' own energies, before any search for a lower magnetic state.", "held_by": "2 bonds between its Mo and the face's O, 1 hydrogen bond between its O and the face's H and 1 hydrogen bond between its Cl and the face's H", "shortest_distances_Å": {"its Mo to the face's O": 2.19, "its O to the face's H": 1.54, "its Cl to the face's H": 2.38}, "its_most_stretched_bond": "Mo–Cl, by 6%", "states": {"the surface alone": {"bonded_neighbours_Å": {"O172": "H179 0.97, Sn142 2.02", "O174": "H175 0.97, Sn144 2.02"}, "bader_charges_e": {"O172": -1.24, "O174": -1.24}, "gap_eV": {"r²SCAN+rVV10": 2.29, "HSE06-D3(BJ)": 3.39}, "band_edges_from_the_vacuum_eV": {"r²SCAN+rVV10": {"highest_filled": -7.49, "lowest_empty": -5.2}, "HSE06-D3(BJ)": {"highest_filled": -8.39, "lowest_empty": -5.0}}, "dipole_e_Å": 0.0}, "the free molecule": {"bonded_neighbours_Å": {"Mo181": "O183 1.68, O182 1.68, Cl185 2.25, Cl184 2.25"}, "bader_charges_e": {"Mo181": 2.46}, "homo_lumo_gap_eV": {"r²SCAN+rVV10": 4.18, "HSE06-D3(BJ)": 5.28}}, "the bound molecule": {"bonded_neighbours_Å": {"O172": "H179 0.97, Sn142 2.03, Mo181 2.48", "O174": "H175 0.97, Sn144 2.09, Mo181 2.19", "Mo181": "O182 1.67, O183 1.73, O174 2.19, O172 2.48, Cl184 2.29, Cl185 2.39"}, "bader_charges_e": {"O172": -1.26, "O174": -1.23, "Mo181": 2.6, "sum over the atoms from the gas": -0.12}, "gap_eV": {"r²SCAN+rVV10": 1.77, "HSE06-D3(BJ)": 2.63}, "dipole_e_Å": -0.66}}, "vibrations": {"method": "r²SCAN+rVV10, harmonic, with imaginary wavenumbers written as negative", "moving_atoms": "H3Cl2MoO4", "zero_point_energy_less_the_reactants_eV": 0.02, "wavenumbers_per_cm": [3707, 3615, 2840, 1107, 1035, 1020, 1000, 881, 835, 610, 528, 514, 501, 397, 377, 368, 337, 295, 273, 236, 223, 205, 183, 141, 106, 95, 84, 59, 56, 43]}, "positions_Å": "Sn142 3.30 6.46 18.53; Sn144 5.92 8.26 18.51; O172 3.11 6.80 20.52; O174 5.99 8.09 20.60; H175 6.58 7.33 20.75; H179 2.59 6.10 20.94; Mo181 4.55 7.89 22.23; O182 5.56 8.56 23.38; O183 3.86 9.28 21.46; Cl184 2.80 7.18 23.53; Cl185 5.55 5.72 22.18"}, "reactions": [{"sort": "exchange of its Cl with the face's O–H", "equation": "O–H* + MoO₂Cl₂ → O–MoO₂Cl* + HCl", "reacting_bonds": {"where_the_path's_search_began": "at an OH bonded to one Sn, with that group's own hydrogen", "bonds_to_form": ["H175–Cl185", "Mo181–O174"], "bonds_to_break": ["O174–H175"], "bonds_free_to_break_or_stay": ["Mo181–Cl185"]}, "outcome": "One saddle was found on the path.", "values": [{"quantity": "barrier, from the bound molecule to the highest saddle", "eV": {"r²SCAN+rVV10": 0.72, "HSE06-D3(BJ)": 0.73, "optB88-vdW": 0.72, "rev-vdW-DF2": 0.71, "ωB97M-V": 0.79}, "agreement": "The slab's 5 methods with dispersion span 0.08 eV, or 11% of r²SCAN+rVV10's value."}, {"quantity": "energy of the highest saddle, from the reactants apart", "eV": {"r²SCAN+rVV10": -0.32, "HSE06-D3(BJ)": -0.41, "optB88-vdW": -0.14, "rev-vdW-DF2": 0.03, "ωB97M-V": -0.3}, "agreement": "The slab's 5 methods with dispersion lie on both sides of zero, and span 0.44 eV, or 137% of r²SCAN+rVV10's value."}, {"quantity": "reaction energy with all the products on the surface, from the reactants apart", "eV": {"r²SCAN+rVV10": -0.61, "HSE06-D3(BJ)": -0.74, "optB88-vdW": -0.49, "rev-vdW-DF2": -0.3, "ωB97M-V": -0.64}, "agreement": "The slab's 5 methods with dispersion agree on the sign, and span 0.44 eV, or 72% of r²SCAN+rVV10's value."}, {"quantity": "reaction energy with the by-product in the gas, from the reactants apart", "eV": {"r²SCAN+rVV10": -0.32, "HSE06-D3(BJ)": -0.5, "optB88-vdW": -0.24, "rev-vdW-DF2": -0.11, "ωB97M-V": -0.42}, "agreement": "The slab's 5 methods with dispersion agree on the sign, and span 0.39 eV, or 122% of r²SCAN+rVV10's value."}, {"quantity": "desorption energy of the by-product, which includes the surface's relaxation afterwards, with no barrier searched for", "eV": {"r²SCAN+rVV10": 0.29, "HSE06-D3(BJ)": 0.24, "optB88-vdW": 0.25, "rev-vdW-DF2": 0.18, "ωB97M-V": 0.22}, "agreement": "The slab's 5 methods with dispersion agree on the sign, and span 0.11 eV, or 38% of r²SCAN+rVV10's value."}], "states": [{"state": "the path's start", "is": "a minimum", "energy_eV": -1.04, "lengths_Å": {"H175–Cl185": 2.38, "Mo181–O174": 2.19, "O174–H175": 0.97, "Mo181–Cl185": 2.39}, "bonded_neighbours_Å": {"O174": "H175 0.97, Sn144 2.09, Mo181 2.19", "H175": "O174 0.97", "Mo181": "O182 1.67, O183 1.73, O174 2.19, O172 2.48, Cl184 2.29, Cl185 2.39", "Cl185": "Mo181 2.39"}, "bader_charges_e": {"O174": -1.23, "H175": 0.6, "Mo181": 2.6, "Cl185": -0.59, "sum over the atoms from the gas": -0.12}, "gap_eV": {"r²SCAN+rVV10": 1.77, "HSE06-D3(BJ)": 2.63}, "dipole_e_Å": -0.66, "other_bonds_since_the_reactants": "O172–Mo181 formed"}, {"state": "the saddle", "is": "a saddle", "energy_eV": -0.32, "lengths_Å": {"H175–Cl185": 1.44, "Mo181–O174": 1.95, "O174–H175": 1.4, "Mo181–Cl185": 2.78}, "angles_deg": {"O174–H175–Cl185": 148, "Mo181–Cl185–H175": 57, "H175–O174–Mo181": 86, "Cl185–Mo181–O174": 68}, "imaginary_wavenumber_per_cm": 504, "bonded_neighbours_Å": {"O174": "Mo181 1.95, Sn144 2.05", "H175": "Cl185 1.44", "Mo181": "O182 1.68, O183 1.72, O174 1.95, O172 2.35, Cl184 2.31, Cl185 2.78", "Cl185": "H175 1.44, Mo181 2.78"}, "bader_charges_e": {"O174": -1.19, "H175": 0.47, "Mo181": 2.64, "Cl185": -0.51}, "gap_eV": {"r²SCAN+rVV10": 2.12, "HSE06-D3(BJ)": 2.94}, "dipole_e_Å": -0.62, "other_bonds_since_the_reactants": "O172–Mo181 formed"}, {"state": "the path's end", "is": "a minimum", "energy_eV": -0.61, "lengths_Å": {"H175–Cl185": 1.31, "Mo181–O174": 1.86, "O174–H175": 2.86, "Mo181–Cl185": 2.97}, "bonded_neighbours_Å": {"O174": "Mo181 1.86, Sn144 2.01", "H175": "Cl185 1.31", "Mo181": "O182 1.68, O183 1.73, O174 1.86, O172 2.37, Cl184 2.35, Cl185 2.97", "Cl185": "H175 1.31, Mo181 2.97"}, "bader_charges_e": {"O174": -1.16, "H175": 0.38, "Mo181": 2.65, "Cl185": -0.37}, "gap_eV": {"r²SCAN+rVV10": 1.85, "HSE06-D3(BJ)": 2.71}, "dipole_e_Å": -0.72, "other_bonds_since_the_reactants": "O172–Mo181 formed"}, {"state": "the surface after the step", "is": "a minimum", "lengths_Å": {"Mo181–O174": 1.81}, "bonded_neighbours_Å": {"O174": "Mo181 1.81, Sn144 2.03", "Mo181": "O182 1.68, O183 1.72, O174 1.81, Cl184 2.29"}, "bader_charges_e": {"O174": -1.13, "Mo181": 2.62}, "gap_eV": {"r²SCAN+rVV10": 2.25, "HSE06-D3(BJ)": 3.24}, "band_edges_from_the_vacuum_eV": {"r²SCAN+rVV10": {"highest_filled": -8.13, "lowest_empty": -5.87}, "HSE06-D3(BJ)": {"highest_filled": -8.91, "lowest_empty": -5.67}}, "dipole_e_Å": -0.49}, {"state": "the leaving gas", "is": "a molecule of HCl", "lengths_Å": {"H175–Cl185": 1.28}, "bonded_neighbours_Å": {"H175": "Cl185 1.28", "Cl185": "H175 1.28"}, "bader_charges_e": {"H175": 0.29, "Cl185": -0.29}, "homo_lumo_gap_eV": {"r²SCAN+rVV10": 7.77, "HSE06-D3(BJ)": 8.29}}], "vibrations_at_its_top": {"method": "r²SCAN+rVV10, harmonic, with imaginary wavenumbers written as negative", "moving_atoms": "H4Cl2MoO4", "zero_point_energy_less_the_reactants_eV": -0.15, "wavenumbers_per_cm": [3729, 3487, 3329, 1466, 1016, 997, 968, 836, 831, 807, 691, 647, 589, 528, 517, 424, 401, 365, 351, 309, 281, 229, 215, 191, 167, 141, 126, 105, 95, 62, 55, 44, -497]}, "positions_Å": {"the saddle": "Sn144 5.91 8.25 18.55; O172 3.32 6.69 20.55; O174 5.78 8.10 20.59; H175 6.30 6.93 21.17; Mo181 4.48 8.09 22.05; O182 5.42 8.81 23.23; O183 3.41 9.35 21.56; Cl184 3.14 6.82 23.44; Cl185 6.20 5.91 22.18", "the surface after the step": "Sn144 5.92 8.26 18.49; O174 5.88 8.25 20.52; Mo181 4.90 8.30 22.03; O182 5.96 9.03 23.12; O183 3.63 9.44 21.83; Cl184 4.40 6.38 23.18"}}, {"sort": "addition of the face's O–H to its oxo ligand", "equation": "O–H* + MoO₂Cl₂ → O–MoOCl₂(OH)*", "outcome": "DFT's search first gave a path at whose start a proton had already moved. DFT drove that back, to a minimum at about -0.89 eV in r²SCAN+rVV10, and the saddle on that way is the one given. The rest of the path has a saddle 0.30 eV lower in r²SCAN+rVV10, and any doubts or notes on a saddle are that part's. The other proposed paths weren't followed again. DFT relaxed another start to a lower form of the product than the path's end, and that gives the reaction energy. No way to it was joined.", "doubts": ["Some of these results are doubtful; see the notes after them."], "values": [{"quantity": "barrier, from the bound molecule to the highest saddle", "eV": {"r²SCAN+rVV10": 0.54, "HSE06-D3(BJ)": 0.5, "optB88-vdW": 0.47, "rev-vdW-DF2": 0.42}, "agreement": "The slab's 4 methods with dispersion span 0.12 eV, or 22% of r²SCAN+rVV10's value."}, {"quantity": "energy of the highest saddle, from the reactants apart", "eV": {"r²SCAN+rVV10": -0.5, "HSE06-D3(BJ)": -0.65, "optB88-vdW": -0.4, "rev-vdW-DF2": -0.26}, "agreement": "The slab's 4 methods with dispersion agree on the sign, and span 0.39 eV, or 78% of r²SCAN+rVV10's value."}, {"quantity": "reaction energy with all the products on the surface, from the reactants apart", "eV": {"r²SCAN+rVV10": -1.16, "HSE06-D3(BJ)": -1.26, "optB88-vdW": -1.03, "rev-vdW-DF2": -0.84, "ωB97M-V": -1.13}, "agreement": "The slab's 5 methods with dispersion agree on the sign, and span 0.42 eV, or 36% of r²SCAN+rVV10's value."}], "states": [{"state": "the saddle", "lengths_Å": {"O172–H175": 1.01, "O174–Mo181": 1.92, "O174–H175": 1.79}, "imaginary_wavenumber_per_cm": 243, "bonded_neighbours_Å": {"O172": "H179 0.97, H175 1.01, Sn142 2.16", "O174": "Mo181 1.92, Sn144 2.00", "H175": "O172 1.01", "Mo181": "O183 1.70, O182 1.74, O174 1.92, Cl185 2.32, Cl184 2.44"}, "bader_charges_e": {"O172": -1.25, "O174": -1.2, "H175": 0.67, "Mo181": 2.61}, "gap_eV": {"r²SCAN+rVV10": 1.0, "HSE06-D3(BJ)": 1.81}, "dipole_e_Å": -0.91}, {"state": "the products together on the surface", "bonded_neighbours_Å": {"O161": "H175 1.03, Sn147 2.06, Sn150 2.06", "H167": "O182 0.96", "O174": "Mo181 1.80, Sn144 2.06", "Mo181": "O183 1.66, O174 1.80, O182 2.00, Cl184 2.30, Cl185 2.38", "O182": "H167 0.96, Mo181 2.00"}, "bader_charges_e": {"O161": -1.31, "H167": 0.6, "O174": -1.05, "Mo181": 2.65, "O182": -1.18}, "gap_eV": {"r²SCAN+rVV10": 1.91, "HSE06-D3(BJ)": 2.72}, "dipole_e_Å": -0.52}], "notes_on_the_results": {"doubts": ["Its top is that of an earlier step, on the one way that DFT traced back from its path's start, and another way might be lower.", "By the path's start, O174–H175 parted too. The energies include that."]}}], "other_sorts_that_were_searched": [{"sort": "a reaction in which the face's O–H bond parts", "equation": "MoO₂Cl₂ → MoO₂Cl₂*, with new covalent bonds", "outcome": "DFT followed it, but its top, its product or its rate was unsound, so its values are left out. As calculated it wasn't clearly faster than those that are given, though it might be."}], "rates": {"about": "Rates are by transition-state theory, from each named method's energies on r²SCAN+rVV10's structures, with a value for each temperature. The spread is the range of the methods' logarithms. rev-vdW-DF2 and optB88-vdW are close kin, so their agreement shows little. Gases are ideal, with their translation, rigid rotation, symmetry number and spin. Calculated vibrations are r²SCAN+rVV10's harmonic ones, of the whole molecule and of the surface's light atoms that it engages. A small imaginary one counts as real, and any under 50 cm⁻¹ is raised to that. Every site is taken to cover 0.2 nm², to match the calculated one, to ignore its neighbours and to trap each molecule that strikes it while it's empty. Desorption follows from that by detailed balance. “At once” marks a constant over kT/h, about 10¹³ s⁻¹, where this theory fails and no spread is given. A reaction's rate is how fast an unreacted site is converted for good, if that were its only reaction. A product can fall back until its by-product leaves, or until a further step uses it up, which is assumed to take a second. Only the time that a site spends unreacted is counted, so a rate can exceed that step's. The rate includes the wait for a molecule, so it can't exceed the collisions, and methods that all reach that limit may still differ on the barrier. Tunnelling, other conformers and a weakly bound molecule's free gliding are left out, so the spread isn't the whole error. These are single steps on an ideal face, and not rates of growth.", "celsius": [150, 250, 350, 450], "gas_pressure_Pa": 10, "log10_collisions_with_a_site_per_second": [4.3, 4.2, 4.2, 4.1], "the_whole_molecule": {"vibrations": "calculated", "entropy_of_adsorption_J_per_mol_K_at_250_C_and_1_bar": -185, "desorption": {"log10_prefactor_per_second_at_250_C": 17.7, "arrhenius_activation_energy_eV_at_250_C": {"r²SCAN+rVV10": 0.94, "rev-vdW-DF2": 0.58, "optB88-vdW": 0.77, "HSE06-D3(BJ)": 1.05, "ωB97M-V": 0.99}, "log10_rate_constant_per_second": {"r²SCAN+rVV10": [6.4, 8.6, 10.0, 11.0], "rev-vdW-DF2": [10.7, 12.1, 12.9, "at once"], "optB88-vdW": [8.5, 10.2, 11.4, 12.2], "HSE06-D3(BJ)": [5.2, 7.6, 9.2, 10.3], "ωB97M-V": [5.9, 8.2, 9.7, 10.7], "spread": [5.5, 4.5, 3.7, null]}}, "log10_share_of_sites_taken_if_it_did_not_react": {"r²SCAN+rVV10": [-2.2, -4.4, -5.8, -6.9], "rev-vdW-DF2": [-6.5, -7.9, -8.8, -9.4], "optB88-vdW": [-4.2, -6.0, -7.2, -8.1], "HSE06-D3(BJ)": [-0.9, -3.4, -5.0, -6.2], "ωB97M-V": [-1.6, -3.9, -5.5, -6.6], "spread": [5.6, 4.5, 3.8, 3.2]}}, "reactions": [{"equation": "O–H* + MoO₂Cl₂ → O–MoO₂Cl* + HCl", "vibrations": "calculated", "over_its_transition_state_from_the_bound_molecule": {"log10_prefactor_per_second_at_250_C": 13.3, "arrhenius_activation_energy_eV_at_250_C": {"r²SCAN+rVV10": 0.6, "rev-vdW-DF2": 0.59, "optB88-vdW": 0.61, "HSE06-D3(BJ)": 0.61, "ωB97M-V": 0.67}, "log10_rate_constant_per_second": {"r²SCAN+rVV10": [6.2, 7.6, 8.5, 9.2], "rev-vdW-DF2": [6.4, 7.7, 8.6, 9.3], "optB88-vdW": [6.1, 7.5, 8.4, 9.1], "HSE06-D3(BJ)": [6.1, 7.4, 8.4, 9.1], "ωB97M-V": [5.4, 6.9, 7.9, 8.7], "spread": [1.0, 0.8, 0.7, 0.6]}}, "log10_reverse_rate_constant_per_second": {"r²SCAN+rVV10": [9.5, 10.1, 10.5, 10.8], "rev-vdW-DF2": [9.1, 9.8, 10.2, 10.5], "optB88-vdW": [8.9, 9.6, 10.1, 10.4], "HSE06-D3(BJ)": [9.1, 9.8, 10.2, 10.5], "ωB97M-V": [8.9, 9.6, 10.1, 10.4], "spread": [0.6, 0.5, 0.4, 0.4]}, "desorption_of_its_by_product": {"log10_rate_constant_per_second": {"r²SCAN+rVV10": [12.7, "at once", "at once", "at once"], "rev-vdW-DF2": ["at once", "at once", "at once", "at once"], "optB88-vdW": ["at once", "at once", "at once", "at once"], "HSE06-D3(BJ)": ["at once", "at once", "at once", "at once"], "ωB97M-V": ["at once", "at once", "at once", "at once"]}}, "log10_chance_that_a_colliding_molecule_reacts_before_it_leaves": {"r²SCAN+rVV10": [-0.4, -1.1, -1.5, -1.9], "rev-vdW-DF2": [-4.4, -4.4, -4.4, -4.3], "optB88-vdW": [-2.3, -2.7, -3.0, -3.1], "HSE06-D3(BJ)": [-0.1, -0.4, -0.8, -1.2], "ωB97M-V": [-0.6, -1.3, -1.7, -2.0], "spread": [4.3, 4.0, 3.6, 3.1]}, "log10_rate_per_site_per_second_if_it_were_the_only_reaction": {"r²SCAN+rVV10": [3.9, 3.2, 2.6, 2.3], "rev-vdW-DF2": [-0.1, -0.2, -0.2, -0.2], "optB88-vdW": [1.9, 1.5, 1.2, 1.0], "HSE06-D3(BJ)": [4.2, 3.8, 3.3, 2.9], "ωB97M-V": [3.7, 2.9, 2.4, 2.1], "spread": [4.3, 4.0, 3.5, 3.1]}}, {"equation": "O–H* + MoO₂Cl₂ → O–MoOCl₂(OH)*", "note": "By r²SCAN+rVV10 at 150 °C its product mostly falls back, so its rate rests on the assumed further step, and would be higher if that is quicker.", "vibrations": "calculated", "over_its_transition_state_from_the_bound_molecule": {"log10_prefactor_per_second_at_250_C": 12.7, "log10_rate_constant_per_second": {"r²SCAN+rVV10": [6.7, 7.9, 8.6, 9.2], "rev-vdW-DF2": [8.1, 9.0, 9.6, 10.0], "optB88-vdW": [7.5, 8.5, 9.2, 9.7], "HSE06-D3(BJ)": [7.2, 8.2, 9.0, 9.5], "spread": [1.4, 1.1, 1.0, 0.8]}}, "log10_rate_per_site_per_second_if_it_were_the_only_reaction": {"r²SCAN+rVV10": [-0.6, -3.1, -4.8, -6.0], "rev-vdW-DF2": [-4.4, -6.2, -7.4, -8.3], "optB88-vdW": [-2.2, -4.4, -5.9, -7.0], "HSE06-D3(BJ)": [0.5, -2.2, -4.1, -5.4], "spread": [4.9, 4.0, 3.3, 2.9]}}]}, "run_times": ["placing of the adsorbate's starts, by geometry alone: 4 s on 4 vCPUs (Intel Xeon).", "relaxations with a learned potential, and not DFT, 2 runs (185 atoms): 2 to 38 s each on one shared H100.", "anneals by molecular dynamics, and relaxations with a learned potential, and not DFT, 4 runs (183 to 185 atoms): 17 to 74 s each on one shared H100.", "search for poses with the learned potential PET-MAD-S 1.6.0 and D3 (185 atoms): 2,432 s on 16 vCPUs (AMD EPYC).", "r²SCAN+rVV10 relaxation, with the learned potential PET-MAD choosing the steps, 14 runs (180 to 185 atoms): 50 to 727 s each on 16 vCPUs (AMD EPYC, Intel Xeon).", "r²SCAN+rVV10 single point, with a search for lower electronic states, 19 runs (180 to 185 atoms): 87 to 635 s each on 16 vCPUs (AMD EPYC, Intel Xeon).", "r²SCAN+rVV10 relaxation of a molecule in the DFT code, with the learned potential PET-MAD choosing the steps, 2 runs (2 to 5 atoms): 13 to 22 s each on 8 vCPUs (AMD EPYC).", "r²SCAN+rVV10 single point of a molecule in the DFT code, with a search for lower electronic states, 2 runs (2 to 5 atoms): 12 to 33 s each on 8 vCPUs (AMD EPYC).", "search for the step's paths with the learned potential PET-MAD and D3(BJ), 2 runs (185 atoms): 5,656 to 8,420 s each on 16 vCPUs (AMD EPYC, Intel Xeon).", "first guesses at the step's saddles with the learned potential PET-MAD and D3(BJ), 2 runs (185 atoms): 533 to 728 s each on 16 vCPUs (AMD EPYC, Intel Xeon).", "searches for saddles and their ends with a learned potential, and not DFT, 6 runs (185 atoms): 41 to 275 s each on one shared H100.", "turning groups about their bonds, with no energies, 2 runs: 4 to 5 s each on 4 vCPUs (Intel Xeon).", "checks of the proposed structures with the learned potential PET-MAD and D3(BJ), 2 runs (185 atoms): 521 to 1,575 s each on 8 vCPUs (AMD EPYC, Intel Xeon).", "r²SCAN+rVV10 search for saddles and their ends in the DFT code, with the learned potential PET-MAD choosing the steps, 2 runs (185 atoms): 1,484 to 1,538 s each on 32 vCPUs (AMD EPYC, Intel Xeon).", "rev-vdW-DF2 single point of a molecule in the DFT code, with a search for lower electronic states, 2 runs (2 to 5 atoms): 14 to 16 s each on 8 vCPUs (AMD EPYC, Intel Xeon).", "optB88-vdW single point of a molecule in the DFT code, with a search for lower electronic states, 2 runs (2 to 5 atoms): 14 to 15 s each on 8 vCPUs (AMD EPYC, Intel Xeon).", "HSE06-D3(BJ) single point of a molecule in the DFT code, with a search for lower electronic states, 2 runs (2 to 5 atoms): 13 to 23 s each on 8 vCPUs (AMD EPYC, Intel Xeon).", "ωB97M-V single point of a molecule in the DFT code, with a search for lower electronic states, 2 runs (2 to 5 atoms): 38 to 44 s each on 8 vCPUs (AMD EPYC, Intel Xeon).", "rev-vdW-DF2 single point, with a search for lower electronic states, 3 runs (180 to 185 atoms): 183 to 316 s each on 16 vCPUs (Intel Xeon).", "optB88-vdW single point, with a search for lower electronic states, 3 runs (180 to 185 atoms): 66 to 287 s each on 16 vCPUs (AMD EPYC, Intel Xeon).", "HSE06-D3(BJ) single point, with a search for lower electronic states, 3 runs (180 to 185 atoms): 386 to 866 s each on 16 vCPUs (AMD EPYC, Intel Xeon).", "ωB97M-V single point, with a search for lower electronic states, 2 runs (180 to 185 atoms): 1,104 to 1,305 s each on 16 vCPUs (AMD EPYC).", "rev-vdW-DF2 single points on 3 structures in the DFT code, with a search for lower electronic states (185 atoms): 2,726 s on 16 vCPUs (Intel Xeon).", "optB88-vdW single points on 3 structures in the DFT code, with a search for lower electronic states (185 atoms): 823 s on 16 vCPUs (Intel Xeon).", "HSE06-D3(BJ) single points on 3 structures in the DFT code, with a search for lower electronic states (185 atoms): 1,133 s on 16 vCPUs (AMD EPYC).", "ωB97M-V single points on 3 structures in the DFT code, with a search for lower electronic states (185 atoms): 21,330 s on 16 vCPUs (Intel Xeon).", "rev-vdW-DF2 single points on 4 structures in the DFT code, with a search for lower electronic states, 2 runs (185 atoms): 341 to 879 s each on 16 vCPUs (Intel Xeon).", "optB88-vdW single points on 4 structures in the DFT code, with a search for lower electronic states, 2 runs (185 atoms): 620 to 1,110 s each on 16 vCPUs (Intel Xeon).", "HSE06-D3(BJ) single points on 4 structures in the DFT code, with a search for lower electronic states, 2 runs (185 atoms): 2,899 to 3,309 s each on 16 vCPUs (Intel Xeon).", "ωB97M-V single points on 4 structures in the DFT code, with a search for lower electronic states, 2 runs (185 atoms): 10,046 to 13,780 s each on 16 vCPUs (Intel Xeon).", "r²SCAN+rVV10 search for saddles and their ends in the DFT code, with the learned potential PET-MAD choosing the steps, 3 runs (185 atoms): 2,758 to 4,976 s each on 16 vCPUs (AMD EPYC, Intel Xeon).", "r²SCAN+rVV10 force constants by finite differences in the DFT code, 12 runs (180 to 185 atoms): 309 to 2,617 s each on 16 vCPUs (AMD EPYC, Intel Xeon).", "r²SCAN+rVV10 force constants by finite differences in the DFT code, 2 runs (2 to 5 atoms): 42 to 143 s each on 8 vCPUs (AMD EPYC)."]}